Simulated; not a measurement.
{"formula": "GaAlO3", "space_group": "C2/m", "property": "point defect", "of": {"defect": "Ga vacancy"}, "method": {"name": "HSE06 supercell at one k-point, with the atoms relaxed from where r²SCAN left them after a search in PBEsol, and corrected for its size, with r²SCAN's changes of energy in a larger supercell of 190 atoms", "program": "VASP 6.6.1, with our DFT code for the band gap and the permittivities, and pydefect 0.10.1 for the correction", "known_error": "This sort of defect wasn't checked systematically, but donors' levels deeper than 0.1 eV were 0.3 eV from measured ones on average, and anion vacancies' 0.5 eV; it binds localised holes less deeply than our study in r²SCAN, by up to 2 eV in the widest gaps; those tests had no larger supercell and no relaxation in the hybrid."}, "notes": ["Charges from +3 to −3 were calculated, in a supercell of 100 atoms whose images lie 10.3 Å apart. There, at one mean-value k-point, away from Γ, VASP relaxed 62 defect structures with PBEsol, and then, with r²SCAN, the best at each charge that the defect held. A relaxation stops, often at its first step in the second functional, once it is predicted to gain under 4 meV more in the first or 8 meV in the second, and that gain is counted. One that runs out of steps may have up to 50 meV left. The size correction (after Kumagai and Oba) uses a static permittivity of 8.4 to 11.1 by axis.", "The remaining notes are on the crystal's structure and ground state.", "The gap in r²SCAN is typically 20 to 30% too narrow, by our tests."], "caution": "Some of these results are doubtful; see the notes after them.", "values": {"stable_charges": null, "transition_levels": null}, "structure": {"cell": {"a": 12.003, "b": 2.954, "c": 5.724, "beta": 104.26}, "sites": [["Ga", "4i", 0.0915, 0, 0.2969], ["Al", "4i", 0.3399, 0, 0.1816], ["O", "4i", 0.1651, 0, 0.6174], ["O", "4i", 0.1751, 0, 0.0611], ["O", "4i", 0.4988, 0, 0.2409]], "relaxed_in": "r²SCAN", "starting_structure": "an ordered model of a disordered alloy, made by putting other elements into a structure from the Materials Project or the Crystallography Open Database and relaxing it with the learned potential PET-OMat"}, "ground_state": {"method": "r²SCAN", "program": "our DFT code", "energy_above_hull_meV_per_atom": 2, "magnetic_order": "none"}, "notes_on_the_results": {"notes": ["VASP then relaxed the perfect cell and eight of the defect's structures in HSE06, on the same lattice. The perfect cell's atoms moved by up to 0.01 Å, which gained 0.04 eV, and the defect's structures were given the same moves beforehand. The valence-band top is the perfect cell's highest level, moved by r²SCAN's step from its k-point to the true top. The gap of 5.19 eV is HSE06's by our DFT code on r²SCAN's structure, plus the 0.05 eV by which relaxing widened it at the cell's k-point.", "With r²SCAN, VASP also relaxed the states that are stable or nearly so in a larger supercell, of 190 atoms whose images lie 13.1 Å apart, and corrected them likewise. That changed their energies by −0.05 eV at +2, −0.09 eV at +1, 0.00 eV at 0, 0.00 eV at −1, +0.13 eV at −2 and +0.18 eV at −3. HSE06 wasn't run in that cell, and its energies at those charges are given the same changes.", "Its levels in HSE06 aren't settled, since not every run finished soundly.", "Counting from the valence-band top, the study from r²SCAN's energies, in HSE06's gap of 5.14 eV on r²SCAN's structure, has (+2/+1) at 1.05 eV; (+1/0) at 1.24 eV; (0/−2) unsettled at 1.36 eV; (−2/−3) at 2.53 eV. That study's energy at a charge of −2 isn't plain r²SCAN's, whose self-interaction tends to spread a carrier. The trapped hole's energy is taken from its orbital, as calculated in the same structure without that carrier.", "These further numbers aren't settled. By HSE06's own states, at +3, +2, +1, 0, −1, −2 and −3, (+2/+1) lies 0.96 eV above the valence-band top, (+1/0) lies 1.53 eV above the valence-band top, (0/−2) lies 1.63 eV above the valence-band top and (−2/−3) lies 1.71 eV above the valence-band top."]}, "run_times": {"this_property": ["Our DFT code, r²SCAN single point (10 atoms, 96 k-points): 6 s on 4 vCPUs (AMD EPYC).", "Our DFT code, HSE06 single point with band energies (10 atoms, 80 k-points, bands at 3 k-points): 32 s on 16 vCPUs (AMD EPYC).", "Our DFT code, r²SCAN single point with band energies (10 atoms, 200 k-points, bands at 4 k-points): 9 s on 4 vCPUs (AMD EPYC).", "Our DFT code, r²SCAN DFPT Γ-point phonons, permittivity and Born charges with their ground state (10 atoms, 96 k-points, further k-points of its own for the field's response): 14 s on 16 vCPUs (AMD EPYC).", "pydefect, finite-size charge corrections, 88 runs: 2 to 4 s each on 4 vCPUs, summing to 3.9 min.", "Its runs, timed or not, include those on the perfect crystal, and the semilocal search for the defect's structures."]}}